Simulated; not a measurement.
{"formula": "TlCuHfS3", "space_group": "Cmcm", "property": "surface energy and band edges", "of": {"face": "(0 1 0)", "termination": "Tl, with 2 S at 1.73 Å beneath it as cut"}, "method": {"name": "r²SCAN on a slab, with HSE06 for the band edges that are marked so", "program": "dft", "known_error": "In our tests on ten faces, ionisation energies were on average 0.4 eV off in HSE06 and 0.8 in r²SCAN, and up to 1.1 and 1.7 too low (MgO), and seven faces' affinities 0.3 and 0.4 eV off on average, and up to 0.9 and 1.2; the surface energy is untested."}, "notes": ["The cut breaks 22.1 Tl–S (3.33 Å) bonds per nm², besides 11.1 Tl–Cu (3.62 Å) contacts, for the two new faces together.", "The slab is bare and stoichiometric. A learned potential (PET-OMat) chose its cut and starting positions, from which r²SCAN relaxed it, with its middle held. A reconstruction may have been missed.", "The remaining notes are on the crystal's structure and ground state.", "r²SCAN puts Cu's and Ag's filled d levels too high, so such a compound's gap is typically 0.6 to 1.1 eV too narrow, and can close."], "structure": {"cell": {"a": 3.704, "b": 14.248, "c": 9.76}, "sites": [["Tl", "4c", 0, 0.2578, 0.25], ["Cu", "4c", 0, 0.5398, 0.25], ["Hf", "4a", 0, 0, 0], ["S", "4c", 0, 0.9409, 0.25], ["S", "8f", 0, 0.3795, 0.5486]], "relaxed_in": "r²SCAN", "starting_structure": "a calculated one from the Materials Project", "slab": {"atoms": 36, "thickness_A": 21.4, "surface_cell": {"a": 3.7, "b": 9.76, "gamma": 90.0}}}, "values": {"surface_energy_J_per_m2": 0.24, "ionisation_energy_eV": 4.21, "electron_affinity_eV": 3.16, "ionisation_energy_hse06_eV": 4.66, "electron_affinity_hse06_eV": 2.9, "gap_at_face_eV": 1.05, "tensile_surface_stress_averaged_over_directions_N_per_m": -0.2, "outer_atoms_move_out_from_slab_middle_A": {"Tl": -0.4}}, "ground_state": {"method": "r²SCAN", "program": "dft", "energy_above_hull_meV_per_atom": 0, "magnetic_order": "none"}, "notes_on_the_results": {"notes": ["The values leave out spin–orbit coupling, which takes the crystal's gap from 1.05 to 1.04 eV, and can move both band edges.", "Another cut of this face gives 0.23 J/m²."]}, "run_times": {"this_property": ["The learned potential PET-OMat, first guess at the structure, which DFT may not use (12 atoms): 10 s on 4 vCPUs (AMD EPYC).", "The learned potential PET-OMat, screening and relaxations of candidate slabs, 3 runs (at most 128 atoms): from 72 s (1 face) to 5.2 min (15 faces) on 16 vCPUs, summing to 7.8 min.", "r²SCAN relaxation in a fixed cell, 2 runs (24 atoms, 10 k-points, cell with vacuum, 5 steps): 23 to 38 s each on 16 vCPUs.", "r²SCAN single point, 4 runs: from 16 s (12 atoms, 72 k-points) to 28 s (24 atoms, 18 k-points, cell with vacuum) on 4 vCPUs (Intel Xeon), summing to 87 s.", "r²SCAN relaxation in a fixed cell, 6 runs (cell with vacuum): from 21 s (36 atoms, 10 k-points, 4 steps) to 71 s (60 atoms, 12 k-points, 7 steps) on 16 vCPUs (AMD EPYC), summing to 3.6 min.", "r²SCAN single point, 8 runs: from 15 s (36 atoms, 18 k-points, cell with vacuum) to 1.9 min (36 atoms, 75 k-points, cell with vacuum) on 16 vCPUs (AMD EPYC), summing to 5.4 min.", "r²SCAN single point, 7 runs: from 15 s (12 atoms, 60 k-points) to 53 s (24 atoms, 12 k-points, cell with vacuum) on 4 vCPUs (AMD EPYC), summing to 3.3 min.", "r²SCAN single point with band energies, 4 runs (cell with vacuum): from 26 s (36 atoms, 24 k-points, bands at 21 k-points) to 1.8 min (60 atoms, 16 k-points, bands at 21 k-points) on 16 vCPUs (AMD EPYC), summing to 4.0 min.", "r²SCAN single point with band energies, 2 runs (12 atoms, bands at 1 k-point): 8 s (48 k-points) and 9 s (81 k-points) on 4 vCPUs (AMD EPYC).", "HSE06 single point with band energies (12 atoms, 81 k-points, bands at 4 k-points): 30 s on 16 vCPUs (AMD EPYC).", "HSE06 single point, 4 runs (cell with vacuum): from 42 s (24 atoms, 4 k-points) to 87 s (36 atoms, 5 k-points) on 16 vCPUs (AMD EPYC), summing to 4.3 min.", "Together these used 7.5 vCPU-hours.", "These runs were for 4 cuts of its faces together."]}}